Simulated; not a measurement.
{"formula": "AgAuTe4", "space_group": "P2/c", "property": "the optical frequencies, with the atoms that move in each", "method": {"name": "lattice dynamics at Γ, starting from the crystal as relaxed in optB88-vdW", "program": "VASP 6.6.1", "run_in": "optB88-vdW", "as_run": ["VASP calculated the vibrations at Γ from displacements in optB88-vdW, for the relaxed crystal."], "in_general": "The harmonic frequencies at the zone centre of the primitive cell are calculated in the ground state's own method and magnetic order, for a metal or an insulator. They leave out the longitudinal shift, anharmonicity and the rest of the zone, so they can't show that a crystal is stable. Against 15 or more crystals' measurements, r²SCAN's and HSE06's highest frequency was typically 2 or 3% off, more if soft. Our DFT code gives the force constants, or VASP the forces on displaced atoms, from which our own scripts take them. The scripts impose the crystal's symmetry and the acoustic sum rule, and find the modes."}, "notes": ["VASP calculated the vibrations at Γ from displacements in optB88-vdW, for the relaxed crystal."], "structure": {"cell": {"a": 9.04, "b": 4.51, "c": 10.313, "beta": 124.25}, "sites": [["Ag", "2e", 0, 0.0133, 0.25], ["Au", "2b", 0.5, 0.5, 0], ["Te", "4g", 0.2008, 0.473, 0.203], ["Te", "4g", 0.3085, 0.0879, 0.047]], "relaxed_in": "optB88-vdW", "starting_structure": "a measured one from the Crystallography Open Database"}, "values": {"lowest_optical_vibration_at_Γ_in_cm⁻¹": 45, "highest_vibration_at_Γ_without_the_longitudinal_shift_in_cm⁻¹": 159}, "notes_on_the_results": {"notes": ["Optical vibrations at Γ in cm⁻¹, each with the element that has the largest share of its kinetic energy: 45 (89% Te), 46 (47% Te), 47 (66% Ag), 47 (53% Te), 52 (69% Ag), 54 (45% Ag), 56 (44% Te), 56 (70% Te), 58 (93% Te), 59 (46% Te), 61 (52% Au), 69 (45% Te), 70 (63% Te), 84 (76% Te), 87 (79% Te), 91 (61% Te), 91 (98% Te), 95 (75% Te), 101 (96% Te), 107 (97% Te), 116 (99% Te), 118 (100% Te), 121 (99% Te), 130 (98% Te), 131 (83% Te), 136 (100% Te), 143 (100% Te), 144 (50% Te), 146 (54% Te), 150 (59% Ag), 154 (51% Te), 159 (52% Au), 159 (52% Au).", "Each element's frequency in cm⁻¹, if one of its atoms moved in every primitive cell, all in step, with the other atoms held, as a root mean square over sites and directions: Ag 87, Au 99 and Te 102. The root mean square of all the frequencies at Γ, with the three acoustic ones as zero, is 100 cm⁻¹."]}, "run_times": {"this_calculation": ["VASP, optB88-vdW forces in one displaced cell for Γ phonons, 18 runs (12 atoms, 270 k-points): 6.1 to 16 min each on 16 vCPUs, summing to 2.6 h."]}}